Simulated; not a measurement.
{"material": "amorphous Al₀.₉Ta₀.₁O₁.₆ on InP", "family": "amorphous insulators on silicon, germanium and other cubic channels", "design": {"channel": "InP", "host": "Al", "guest": "Ta", "share": 0.1, "nitrogen": 0}, "what": "one cell of amorphous Al₀.₉Ta₀.₁O₁.₆", "formula": "Al41Ta5O74", "method": "Quenched from the melt with the learned potential PET-MAD, which also gave the vibrations, and relaxed with its cell in r²SCAN (our DFT code). The gap with vibrations is from one snapshot, so its difference from the gap at rest is noisy. A gap is at Γ. It passes over one filled level for every 20 anions, and up to as many empty ones that are spread over fewer than ten atoms. The number of empty levels that are passed over is 2 in r²SCAN, 0 in HSE06, and in dielectric-dependent PBE0 0 at rest and 2 in the snapshot. So those four gaps may not all end on the same level. With no empty level passed over in each, and the same filled ones, the gaps would be 4.40, 5.54, 7.31 and 6.75 eV. Our DFT code is version 0.2.0, and VASP is version 6.6.1, in our patched build r10. PET-MAD gives forces in two ways, as the gradient of its energy and by a quicker direct prediction, which needn't agree with it. This cell was quenched with the gradient, and the glasses in the method's own check against measurements with the direct forces. The optical permittivity is from r²SCAN in VASP.", "check_against_measurements": {"summary": "This method failed its check, against internal photoemission from one group on 12 channels and photoemission from seven groups on silicon. Between channels, a change in the insulator's conduction edge over the channel's valence edge was 0.68 eV off (root mean square), where 0.5 was allowed and predicting no change gives 0.70. A change of insulator was 0.69 eV off for electrons, against 0.64, and 0.87 for holes, against 0.92. Without silica, both were about twice as far off as predicting no change. Against internal photoemission, the conduction edges of insulators other than silica lay 0.5 eV too low on silicon, on average, and 0.5 eV too high on germanium. Barriers for holes were 0.7 eV too high on average, and Al₂O₃'s and HfO₂'s on silicon 0.9 to 2.3 eV too high. Nine of the alloy channels weren't compared, SiGe among them. The channel's gap, which the barrier for electrons subtracts, is unchecked, as are the density, the permittivity and the bonds.", "properties": {}}, "caveats": ["By our own rule, a cell is partly crystallised if its cations' strongest Bragg peak is over half a perfect crystal's. Glassy ones have 0.15 to 0.4 of it, and some lie between.", "The hybrid's gaps of these glasses can miss those of real films by about 2 eV either way. Silica's is 9.9 eV against a measured 8.9 (Afanas'ev and Stesmans, 2000)."], "quench_ps": 14.4, "partly_crystallised": false, "density_g_cm3": 3.688, "optical_permittivity_zz": 2.837, "gap_ev": {"r2scan": 4.614, "hse06": 5.536, "dielectric_dependent_pbe0": 7.309, "dielectric_dependent_pbe0_with_vibrations": 7.23}, "cations": {"Al": {"anions_around": 4.39, "median_bond_angstrom": 1.797}, "Ta": {"anions_around": 5.8, "median_bond_angstrom": 1.92}}, "largest_force_left_ev_angstrom": 0.052, "structure_from_learned_potential": {"lattice_angstrom": [[11.256, 0.0, 0.0], [0.0, 11.256, 0.0], [0.0, 0.0, 11.256]], "sites_fractional": [["O", 0.1133, 0.951, 0.6226], ["Al", 0.5066, 0.7206, 0.4264], ["O", 0.3491, 0.1813, 0.6327], ["O", 0.4512, 0.5911, 0.9059], ["Al", 0.6104, 0.604, 0.899], ["O", 0.8911, 0.2624, 0.8283], ["Al", 0.8183, 0.1827, 0.9339], ["O", 0.1077, 0.5555, 0.5574], ["O", 0.5549, 0.8257, 0.5347], ["Al", 0.8584, 0.6889, 0.3262], ["O", 0.2976, 0.9789, 0.4627], ["O", 0.3461, 0.9639, 0.199], ["O", 0.5325, 0.5809, 0.4832], ["Ta", 0.5785, 0.4224, 0.4683], ["O", 0.1661, 0.0494, 0.0233], ["O", 0.0463, 0.7954, 0.0289], ["O", 0.0473, 0.9345, 0.844], ["O", 0.5011, 0.3351, 0.5761], ["Al", 0.7506, 0.4387, 0.0102], ["Al", 0.7956, 0.2739, 0.2831], ["O", 0.1418, 0.1459, 0.4568], ["O", 0.9292, 0.2592, 0.5896], ["O", 0.7715, 0.5644, 0.2788], ["O", 0.2444, 0.507, 0.0406], ["O", 0.2809, 0.3172, 0.8619], ["Al", 0.4056, 0.522, 0.0398], ["Al", 0.3697, 0.6833, 0.8092], ["O", 0.8719, 0.564, 0.0426], ["Al", 0.1961, 0.239, 0.3233], ["Al", 0.1708, 0.4415, 0.1707], ["O", 0.6238, 0.6413, 0.7326], ["Al", 0.1571, 0.0088, 0.7633], ["O", 0.7173, 0.4893, 0.8614], ["Al", 0.8487, 0.9203, 0.4763], ["Al", 0.6405, 0.6238, 0.1873], ["O", 0.6925, 0.8812, 0.7654], ["O", 0.9436, 0.115, 0.0108], ["Al", 0.7423, 0.5342, 0.7116], ["O", 0.1425, 0.8782, 0.3407], ["Al", 0.0917, 0.5174, 0.3956], ["O", 0.7288, 0.0646, 0.8809], ["O", 0.6259, 0.7528, 0.9459], ["O", 0.5035, 0.9788, 0.944], ["Al", 0.5906, 0.7871, 0.689], ["O", 0.4461, 0.8119, 0.7587], ["Al", 0.1939, 0.7493, 0.002], ["O", 0.6049, 0.9694, 0.3309], ["Al", 0.6357, 0.0761, 0.2181], ["O", 0.4653, 0.3784, 0.039], ["Al", 0.4454, 0.9658, 0.7977], ["Al", 0.2992, 0.8944, 0.3324], ["O", 0.1231, 0.3594, 0.4155], ["O", 0.5438, 0.0299, 0.6981], ["O", 0.3657, 0.7548, 0.3619], ["O", 0.2189, 0.5476, 0.3009], ["Al", 0.1238, 0.9864, 0.4663], ["Al", 0.3571, 0.1215, 0.4888], ["O", 0.9278, 0.2317, 0.3504], ["O", 0.3036, 0.0385, 0.8126], ["O", 0.6984, 0.2783, 0.9861], ["O", 0.5445, 0.1938, 0.1768], ["O", 0.5057, 0.2325, 0.8156], ["Al", 0.5243, 0.189, 0.6514], ["Ta", 0.5236, 0.2414, 0.9768], ["O", 0.8761, 0.5877, 0.6751], ["O", 0.1197, 0.1614, 0.7466], ["O", 0.0923, 0.1602, 0.2247], ["Al", 0.3141, 0.6559, 0.2481], ["O", 0.5886, 0.7289, 0.295], ["O", 0.2141, 0.7454, 0.1617], ["Al", 0.072, 0.8236, 0.2058], ["Al", 0.4254, 0.2811, 0.2471], ["Al", 0.2762, 0.2039, 0.7653], ["O", 0.744, 0.743, 0.1466], ["O", 0.7844, 0.123, 0.2352], ["O", 0.964, 0.0055, 0.4154], ["O", 0.2222, 0.6783, 0.8678], ["O", 0.513, 0.1128, 0.4967], ["O", 0.8941, 0.0325, 0.7033], ["O", 0.2738, 0.3292, 0.2107], ["Al", 0.8839, 0.7268, 0.0658], ["Al", 0.6799, 0.8501, 0.248], ["O", 0.0289, 0.4711, 0.2415], ["Al", 0.7733, 0.2899, 0.5707], ["Al", 0.962, 0.1779, 0.7248], ["O", 0.0574, 0.733, 0.7008], ["O", 0.9602, 0.7114, 0.2105], ["O", 0.846, 0.8653, 0.9783], ["Ta", 0.6776, 0.9071, 0.9488], ["O", 0.1031, 0.4758, 0.8152], ["O", 0.7143, 0.4333, 0.5954], ["O", 0.7967, 0.8284, 0.3598], ["O", 0.9056, 0.8182, 0.5768], ["O", 0.9836, 0.9551, 0.1707], ["O", 0.9597, 0.6248, 0.4252], ["O", 0.658, 0.9548, 0.119], ["O", 0.633, 0.5377, 0.057], ["Al", 0.9875, 0.9518, 0.9994], ["Al", 0.9509, 0.0818, 0.2721], ["Al", 0.8902, 0.5009, 0.1858], ["Al", 0.9835, 0.8866, 0.6989], ["O", 0.7173, 0.3097, 0.4165], ["O", 0.0998, 0.3318, 0.0459], ["O", 0.8103, 0.3693, 0.1572], ["O", 0.3085, 0.851, 0.9696], ["O", 0.7311, 0.9907, 0.5455], ["O", 0.4361, 0.605, 0.1665], ["O", 0.508, 0.3902, 0.3207], ["Al", 0.5881, 0.9796, 0.489], ["Al", 0.0802, 0.1785, 0.0691], ["O", 0.3843, 0.1575, 0.0252], ["O", 0.6919, 0.1909, 0.6563], ["Al", 0.7244, 0.0362, 0.7073], ["Al", 0.9616, 0.6651, 0.5795], ["Al", 0.0244, 0.2513, 0.4681], ["Al", 0.1777, 0.4035, 0.9299], ["Ta", 0.1557, 0.5949, 0.715], ["Ta", 0.3279, 0.0006, 0.0398], ["O", 0.3181, 0.6068, 0.6831], ["O", 0.3451, 0.1937, 0.3531]]}, "structure_after_r2scan": {"lattice_angstrom": [[11.316, 0.347, 0.109], [0.347, 11.497, -0.048], [0.109, -0.048, 11.069]], "sites_fractional": [["O", 0.1156, 0.9466, 0.6226], ["Al", 0.514, 0.7212, 0.4211], ["O", 0.3439, 0.1854, 0.6274], ["O", 0.4575, 0.5966, 0.9093], ["Al", 0.6152, 0.6072, 0.9061], ["O", 0.8726, 0.2543, 0.8272], ["Al", 0.8093, 0.1712, 0.9333], ["O", 0.1153, 0.5613, 0.5626], ["O", 0.5623, 0.8219, 0.5317], ["Al", 0.8724, 0.6873, 0.3251], ["O", 0.3004, 0.9816, 0.4659], ["O", 0.3487, 0.962, 0.2], ["O", 0.5375, 0.5823, 0.4763], ["Ta", 0.5668, 0.4205, 0.4735], ["O", 0.1695, 0.0525, 0.0189], ["O", 0.0543, 0.8049, 0.0306], ["O", 0.0509, 0.9367, 0.8452], ["O", 0.495, 0.3401, 0.589], ["Al", 0.7246, 0.4131, 0.0094], ["Al", 0.7899, 0.2791, 0.2774], ["O", 0.1295, 0.1465, 0.4537], ["O", 0.9177, 0.2542, 0.5904], ["O", 0.794, 0.5674, 0.2696], ["O", 0.2401, 0.4965, 0.0372], ["O", 0.2781, 0.305, 0.861], ["Al", 0.3979, 0.521, 0.0342], ["Al", 0.3783, 0.6882, 0.8076], ["O", 0.903, 0.5826, 0.0377], ["Al", 0.185, 0.2381, 0.3178], ["Al", 0.181, 0.4571, 0.1813], ["O", 0.6285, 0.6414, 0.7378], ["Al", 0.1574, 0.0065, 0.7633], ["O", 0.7155, 0.4806, 0.865], ["Al", 0.8523, 0.9166, 0.4742], ["Al", 0.6749, 0.633, 0.1828], ["O", 0.692, 0.8785, 0.7648], ["O", 0.9394, 0.1123, 0.0081], ["Al", 0.7438, 0.5274, 0.7129], ["O", 0.1479, 0.8869, 0.3441], ["Al", 0.089, 0.5169, 0.4031], ["O", 0.7231, 0.0589, 0.8788], ["O", 0.6315, 0.7536, 0.9517], ["O", 0.5019, 0.9813, 0.9403], ["Al", 0.597, 0.7837, 0.6879], ["O", 0.4514, 0.8128, 0.7574], ["Al", 0.2036, 0.7605, 0.0048], ["O", 0.6083, 0.9705, 0.3357], ["Al", 0.6358, 0.0788, 0.2249], ["O", 0.4688, 0.381, 0.0214], ["Al", 0.4473, 0.965, 0.7916], ["Al", 0.3036, 0.8956, 0.3352], ["O", 0.1121, 0.3596, 0.42], ["O", 0.5395, 0.0229, 0.6815], ["O", 0.3692, 0.7553, 0.3648], ["O", 0.2144, 0.5549, 0.3099], ["Al", 0.121, 0.9919, 0.4679], ["Al", 0.3562, 0.1193, 0.4854], ["O", 0.9207, 0.2381, 0.348], ["O", 0.3028, 0.0377, 0.8036], ["O", 0.6861, 0.2638, 0.9925], ["O", 0.5383, 0.1937, 0.1809], ["O", 0.5029, 0.2167, 0.813], ["Al", 0.5173, 0.189, 0.6459], ["Ta", 0.5114, 0.2324, 0.9755], ["O", 0.8698, 0.5871, 0.6725], ["O", 0.1115, 0.1566, 0.7448], ["O", 0.0869, 0.1622, 0.2194], ["Al", 0.3099, 0.6577, 0.2574], ["O", 0.5941, 0.731, 0.2838], ["O", 0.2191, 0.7525, 0.1658], ["Al", 0.0773, 0.8347, 0.2108], ["Al", 0.4154, 0.2763, 0.2553], ["Al", 0.2645, 0.1977, 0.7607], ["O", 0.7616, 0.7524, 0.1451], ["O", 0.7808, 0.1297, 0.235], ["O", 0.959, 0.0078, 0.4162], ["O", 0.2325, 0.6814, 0.8731], ["O", 0.5119, 0.1186, 0.4881], ["O", 0.8929, 0.0297, 0.7034], ["O", 0.2667, 0.3304, 0.2129], ["Al", 0.9066, 0.733, 0.0677], ["Al", 0.6845, 0.8526, 0.2503], ["O", 0.0341, 0.4724, 0.2385], ["Al", 0.7624, 0.2845, 0.5726], ["Al", 0.9537, 0.1717, 0.7238], ["O", 0.0518, 0.7306, 0.716], ["O", 0.9763, 0.7262, 0.2189], ["O", 0.8522, 0.8683, 0.9753], ["Ta", 0.6831, 0.9022, 0.95], ["O", 0.1171, 0.4823, 0.813], ["O", 0.7073, 0.4275, 0.6017], ["O", 0.7983, 0.8229, 0.3639], ["O", 0.9165, 0.819, 0.5767], ["O", 0.9853, 0.963, 0.1721], ["O", 0.9601, 0.6195, 0.433], ["O", 0.6606, 0.9595, 0.1201], ["O", 0.6414, 0.5413, 0.0644], ["Al", 0.9864, 0.9539, 0.0003], ["Al", 0.9493, 0.0876, 0.2733], ["Al", 0.9034, 0.4941, 0.1632], ["Al", 0.9886, 0.886, 0.7012], ["O", 0.7073, 0.3135, 0.4139], ["O", 0.084, 0.3239, 0.029], ["O", 0.8121, 0.3715, 0.1452], ["O", 0.3135, 0.8559, 0.9673], ["O", 0.731, 0.9846, 0.5465], ["O", 0.4172, 0.5924, 0.1667], ["O", 0.4871, 0.3823, 0.3342], ["Al", 0.5854, 0.9797, 0.5001], ["Al", 0.0738, 0.1785, 0.061], ["O", 0.3764, 0.1593, 0.0344], ["O", 0.6842, 0.1839, 0.6522], ["Al", 0.7246, 0.0323, 0.7059], ["Al", 0.9631, 0.6643, 0.5892], ["Al", 0.0143, 0.2566, 0.4679], ["Al", 0.1735, 0.3967, 0.9304], ["Ta", 0.167, 0.6012, 0.7196], ["Ta", 0.3311, 0.0018, 0.04], ["O", 0.3279, 0.6148, 0.6805], ["O", 0.3326, 0.1866, 0.3491]]}, "run_times": ["r²SCAN and HSE06 on the channel's crystal in our DFT code (8 atoms): 28 s on 16 vCPUs (AMD EPYC).", "melt and quench of the insulator on the channel with PET-MAD, 10 runs (266 atoms): 840 to 1,699 s each on 16 vCPUs (AMD EPYC, Intel Xeon).", "r²SCAN relaxation of the stack in our DFT code, 10 runs (266 atoms): 179 to 318 s each on 16 vCPUs (AMD EPYC, Intel Xeon).", "melt, quench and vibrations of the glass with PET-MAD, on its energy's gradient, 6 runs (120 atoms): 2,343 to 4,882 s each on 4 vCPUs (AMD EPYC, Intel Xeon).", "r²SCAN relaxation of the glass in our DFT code, 6 runs (120 atoms): 90 to 386 s each on 16 vCPUs (AMD EPYC, Intel Xeon).", "levels of the glass in our DFT code, once with HSE06 and twice with dielectric-dependent PBE0, 6 runs (120 atoms): 142 to 368 s each on 16 vCPUs (AMD EPYC)."]}